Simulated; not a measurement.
{"formula": "LiAgPdCl6", "space_group": "P4_2nm", "property": "effective masses", "method": {"name": "r²SCAN without spin–orbit coupling or phonons, as the bare bands' conductivity masses, averaged over each edge's carriers at 300 K", "program": "The DFT code and BoltzTraP2 26.3.1"}, "notes": ["A carrier's mass is the harmonic mean over directions.", "The distance to the next band is the least at one k-point, among the states within 0.1 eV of the edge.", "Spin–orbit coupling splits a degenerate valence top, and can make the holes' density-of-states mass lighter.", "The remaining notes are on the crystal's structure and ground state.", "r²SCAN puts Cu's and Ag's filled d levels too high, so such a compound's gap is typically 1 to 2 eV too narrow, and can close."], "caution": "Some of these results are doubtful; see the notes after them.", "structure": {"cell": {"a": 5.992, "c": 11.166}, "sites": [["Li", "2a", 0, 0, 0], ["Ag", "2a", 0, 0, 0.3263], ["Pd", "2a", 0, 0, 0.6691], ["Cl", "4c", 0.1865, 0.1865, 0.8238], ["Cl", "4c", 0.1905, 0.1905, 0.5153], ["Cl", "4c", 0.2199, 0.2199, 0.1685]], "relaxed_in": "r²SCAN", "starting_structure": "a calculated one from the Alexandria database"}, "values": {"electron_mass_mₑ": 0.84, "electron_masses_by_direction_mₑ": {"in the ab plane": 0.57, "along c": 22}, "electron_density_of_states_mass_mₑ": 1.7, "effective_density_of_conduction_states_at_300_K_per_cm3": 5.4e+19, "conduction_bottom_at": "A", "distance_to_the_next_conduction_band_eV": 0.0, "hole_mass_mₑ": 3.1, "hole_masses_by_direction_mₑ": {"in the ab plane": 2.4, "along c": 8.1}, "hole_density_of_states_mass_mₑ": 10, "effective_density_of_valence_states_at_300_K_per_cm3": 8.3e+20, "valence_top_at": "M", "distance_to_the_next_valence_band_eV": 0.0}, "ground_state": {"method": "r²SCAN", "program": "dft", "energy_above_hull_meV_per_atom": 37, "magnetic_order": "none"}, "notes_on_the_results": {"notes": ["Two bands meet at the valence top, to within 5 meV.", "The gap of these bands, 0.47 eV, is well under HSE06's with spin–orbit coupling, 1.11, so their edges may be other states than the real ones, or have other shapes."], "on_the_method": {"known_error": "We have no test on bands as narrow as its holes', whose masses depend strongly on the functional, and whose real carriers often hop as small polarons."}}, "run_times": {"this_property": ["r²SCAN single point with band energies, 6 runs (18 atoms, 64 k-points): from 15 s (bands at 24 k-points) to 66 s (bands at 320 k-points) on 16 vCPUs, summing to 3.1 min.", "r²SCAN single point with band energies (18 atoms, 64 k-points, bands at 1 k-point): 22 s on 4 vCPUs (Intel Xeon).", "BoltzTraP2, band interpolation and Boltzmann transport (18 atoms, 6 bands, 615 irreducible k-points): 12 s on 4 vCPUs (AMD EPYC).", "Together these used 52 vCPU-minutes."]}}